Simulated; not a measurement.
{"formula": "BaRhSiN", "space_group": "P4/nmm", "property": "band gap", "method": {"name": "HSE06, without phonons or spin–orbit coupling", "program": "dft", "known_error": "In our tests HSE06 closed several narrow gaps, of up to 0.3 eV, and an optical one of 0.75 eV. A zero can also be false where the real crystal has a lower symmetry."}, "notes": ["The calculation keeps the crystal's symmetry, so it could miss a gap that needs orbitals or charges to order, or atoms to pair."], "caution": "The crystal's structure or ground state is in some doubt; see the notes after the results.", "values": {"band_gap_eV": 0.0}, "structure": {"origin_choice": 2, "cell": {"a": 4.125, "c": 8.666}, "sites": [["Ba", "2c", 0.25, 0.25, 0.3445], ["Rh", "2a", 0.75, 0.25, 0], ["Si", "2c", 0.25, 0.25, 0.8632], ["N", "2c", 0.25, 0.25, 0.6682]], "relaxed_in": "r²SCAN", "starting_structure": "a guess, made by putting other elements into another crystal's structure, and relaxing or resizing it with learned potentials"}, "ground_state": {"method": "r²SCAN", "program": "dft", "energy_above_hull_meV_per_atom": 0, "band_gap_eV": 0.0, "magnetic_order": "none"}, "notes_on_the_results": {"notes": ["The valence and conduction bands overlap, by at least 0.47 eV.", "The remaining notes are on the crystal's structure and ground state.", "The ground state's bands, in r²SCAN, touch or overlap only slightly, and that functional can close a real gap."]}, "run_times": {"this_property": ["HSE06 single point with band energies (8 atoms, 128 k-points, bands at 8 k-points): 20 s on 16 vCPUs (AMD EPYC).", "HSE06 single point (8 atoms, 128 k-points): 15 s on 16 vCPUs (AMD EPYC).", "Together these used 9.3 vCPU-minutes."]}}